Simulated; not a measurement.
{"formula": "C10H13ClN2O3S", "space_group": "P2_1", "property": "relaxed structure and formation energy", "method": {"name": "r²SCAN+rVV10", "program": "dft", "known_error": "On molecular and organic crystals with hydrogen in our tests, none with a Hubbard U, it put 14 formation energies 0.1 eV per atom below their measured enthalpies, and made volumes 5% too small, on average. Its competing phases and elements may have used any of our builds. Put on one zero, their energies agreed within 0.13 meV per atom in nine of ten, but about one magnetic run in fifty ended in another state."}, "notes": ["The hull is built from a list of measured and predicted phases of these elements, in the same method. Most of those were relaxed by a learned potential and then loosely by DFT, which in a few left the potential's cell as it was.", "The formation energy leaves out zero-point energy, which matters with so much hydrogen, and in our tests those of compounds rich in N–H bonds lay 0.06 to 0.19 eV per atom below their measured enthalpies.", "The cohesive energy is relative to free atoms, and not to free molecules.", "An organic compound can lie far above the hull and still keep, since its bonds change only over high barriers.", "The groups are judged by their atoms' distances, and leave out bonds to metals.", "A label such as C1 counts that element's sites, in the structure's order.", "The formation energy is relative to graphite, H₂ molecules, O₂ molecules, N₂ molecules, orthorhombic S₈ and Cl₂ molecules.", "Our list of phases has no other structure of this formula, so none was compared.", "In a crystal of molecules, the gap in r²SCAN+rVV10 was typically 35 to 45% narrower than by G₀W₀ in our tests."], "structure": {"cell": {"a": 5.823, "b": 8.805, "c": 11.772, "beta": 99.4}, "sites": [["C", "2a", 0.0136, 0, 0.3753], ["C", "2a", 0.0485, 0.8851, 0.2987], ["C", "2a", 0.0749, 0.4044, 0.9907], ["C", "2a", 0.0694, 0.2474, 0.7036], ["C", "2a", 0.1438, 0.4778, 0.5498], ["C", "2a", 0.2277, 0.2253, 0.6289], ["C", "2a", 0.264, 0.3411, 0.5538], ["C", "2a", 0.2211, 0.8297, 0.7749], ["C", "2a", 0.3691, 0.4202, 0.1635], ["C", "2a", 0.3905, 0.9057, 0.8705], ["H", "2a", 0.0398, 0.1593, 0.7637], ["H", "2a", 0.1104, 0.1051, 0.3765], ["H", "2a", 0.1107, 0.1006, 0.0683], ["H", "2a", 0.0518, 0.8113, 0.8007], ["H", "2a", 0.1752, 0.5658, 0.49], ["H", "2a", 0.1749, 0.6018, 0.0751], ["H", "2a", 0.1921, 0.8984, 0.6963], ["H", "2a", 0.324, 0.1201, 0.6294], ["H", "2a", 0.3089, 0.308, 0.1849], ["H", "2a", 0.2882, 0.7196, 0.7532], ["H", "2a", 0.3762, 0.4916, 0.2398], ["H", "2a", 0.3294, 0.0185, 0.8909], ["H", "2a", 0.4061, 0.8379, 0.9493], ["O", "2a", 0.0952, 0.2654, 0.98], ["O", "2a", 0.3409, 0.7748, 0.1759], ["O", "2a", 0.3952, 0.0414, 0.245], ["N", "2a", 0.0838, 0.9881, 0.086], ["N", "2a", 0.1973, 0.4875, 0.0745], ["S", "2a", 0.2443, 0.9181, 0.2021], ["Cl", "2a", 0.4662, 0.3143, 0.4626]], "relaxed_in": "r²SCAN+rVV10", "before_relaxation": {"source": "a measured one from the Crystallography Open Database", "space_group": "P2_1", "cell": {"a": 6.126, "b": 8.941, "c": 12.02, "beta": 99.68}, "sites": [["C", "2a", 0.0111, 0, 0.3666], ["C", "2a", 0.0422, 0.8862, 0.2924], ["C", "2a", 0.0702, 0.3978, 0.9919], ["C", "2a", 0.0764, 0.2534, 0.7082], ["C", "2a", 0.138, 0.4802, 0.5596], ["C", "2a", 0.2262, 0.2374, 0.6353], ["C", "2a", 0.2547, 0.3512, 0.5631], ["C", "2a", 0.2546, 0.8271, 0.7824], ["C", "2a", 0.3556, 0.4115, 0.1596], ["C", "2a", 0.4222, 0.902, 0.8733], ["H", "2a", 0.0549, 0.1764, 0.7572], ["H", "2a", 0.0896, 0.0891, 0.3669], ["H", "2a", 0.0993, 0.071, 0.0675], ["H", "2a", 0.1198, 0.8091, 0.811], ["H", "2a", 0.1575, 0.5547, 0.5081], ["H", "2a", 0.1628, 0.5721, 0.0754], ["H", "2a", 0.2247, 0.8912, 0.7175], ["H", "2a", 0.3075, 0.1496, 0.6352], ["H", "2a", 0.3086, 0.3117, 0.1766], ["H", "2a", 0.3135, 0.7337, 0.7613], ["H", "2a", 0.3664, 0.4706, 0.2279], ["H", "2a", 0.3712, 0.0019, 0.887], ["H", "2a", 0.4327, 0.8457, 0.9429], ["O", "2a", 0.0896, 0.2594, 0.9818], ["O", "2a", 0.3199, 0.7697, 0.1764], ["O", "2a", 0.3762, 0.0337, 0.2395], ["N", "2a", 0.0816, 0.9783, 0.083], ["N", "2a", 0.1869, 0.4775, 0.0732], ["S", "2a", 0.231, 0.9126, 0.1988], ["Cl", "2a", 0.4453, 0.3266, 0.4719]]}}, "values": {"formation_energy_eV_per_atom": -0.287, "energy_above_hull_meV_per_atom": 232, "cohesive_energy_eV_per_atom": 4.62, "band_gap_eV": 3.89, "gap_is_direct": false, "least_direct_gap_eV": 4.01, "density_g_per_cm3": 1.54, "volume_Å3_per_atom": 9.92, "magnetic_order": "none", "covalent_groups_of_non_metals_per_formula_unit": {"C10H13ClN2O3S": 1}, "dimensions_of_bonding": 0, "is_polar": true, "nearest_neighbours_Å": {"H–N": 1.02, "C–H": 1.08, "C–O": 1.24, "C–C": 1.39, "O–S": 1.44, "C–Cl": 1.73}, "neighbours": {"C1, C4, C5 and C6": "1 H at 1.08 Å and 2 C at 1.39 Å (C–C–C 119°)", "C2": "2 C at 1.39 Å (121° apart) and 1 S at 1.76 Å", "C3": "1 O at 1.24 Å and 2 N at 1.34 and 1.39 Å", "C7": "2 C at 1.39 Å (122° apart) and 1 Cl at 1.73 Å", "C8": "3 H (2 at 1.09 and 1 at 1.10 Å) and 1 C at 1.52 Å", "C9": "2 H at 1.09 Å (108° apart), 1 N at 1.45 Å and 1 C at 1.52 Å (N–C–C 114°)", "C10": "2 H at 1.09 and 1.10 Å (107° apart) and 2 C at 1.52 Å (C–C–C 111°)", "H1, H2, H4, H5, H7, H8, H9, H10, H11, H12 and H13": "1 C at 1.08 to 1.10 Å", "H3": "1 N at 1.03 Å, facing 1 O at 1.78 Å (N–H···O 155°)", "H6": "1 N at 1.02 Å, facing 1 O at 2.07 Å (N–H···O 133°)", "O1": "1 C at 1.24 Å", "O2 and O3": "1 S at 1.44 Å", "N1": "1 H at 1.03 Å, 1 C at 1.39 Å and 1 S at 1.64 Å (C–N–S 125°)", "N2": "1 H at 1.02 Å and 2 C at 1.34 and 1.45 Å (C–N–C 122°)", "S": "2 O at 1.44 Å (120° apart), 1 N at 1.64 Å and 1 C at 1.76 Å", "Cl": "1 C at 1.73 Å"}, "lowest_mixture_of_other_formulas": [{"formula": "C", "share_of_atoms": 0.328}, {"formula": "H2O", "space_group": "R-3", "share_of_atoms": 0.233, "formation_energy_eV_per_atom": -1.067, "structure_is_from": "the Materials Project"}, {"formula": "NH4Cl", "space_group": "P-43m", "share_of_atoms": 0.2, "formation_energy_eV_per_atom": -0.706, "structure_is_from": "the Materials Project"}, {"formula": "(NH4)2CO3·H2O", "space_group": "Pnma", "share_of_atoms": 0.094, "formation_energy_eV_per_atom": -0.855, "structure_is_from": "OQMD"}, {"formula": "(NH4)2S5", "space_group": "P2_1/c", "share_of_atoms": 0.083, "formation_energy_eV_per_atom": -0.3, "structure_is_from": "the Materials Project"}, {"formula": "(NH4)2S", "space_group": "Fm-3m", "share_of_atoms": 0.061, "formation_energy_eV_per_atom": -0.377, "structure_is_from": "OQMD"}], "energy_above_that_mixture_meV_per_atom": 232}, "measured": ["Measured at 295 K: a = 6.126 Å, b = 8.941 Å, c = 12.020 Å and β = 99.68° (Acta Crystallographica C, 2007; COD 2016001). The relaxed volume is 8.2% smaller. In the measured cell, the relaxed fractional coordinates put every atom but H within 0.22 Å of its measured place, and every H within 0.42 Å. A measured place of H is often rough, above all where it was found with X-rays, which hardly see H and put it too near the atom that it is bonded to. One C atom's 2 nearest C in the measured crystal lie at a mean of 1.36 Å, and in the relaxed one the same atoms lie at a mean of 1.39 Å. Either the calculation or the measurement may be at fault, since published coordinates are often much less sure than the cell."], "notes_on_the_results": {"notes": ["DFT reaches this structure both by itself and after a learned potential has taken the relaxation's first steps. No distortion of lower symmetry was looked for, except any that an order of spins or orbitals brings, so the crystal may be unstable against one.", "Its volume ends 8% smaller than in the measured structure from which it began. The calculation leaves out thermal and zero-point expansion.", "The strongest bonds, judged by their lengths, form separate C₁₀H₁₃O₃N₂SCl groups, and the shortest contact between those is H–O at 1.78 Å. Between atoms other than H it is O–N at 2.75 Å.", "No moments survive from a start with parallel spins.", "The band gap is indirect, from Γ to the zone-boundary point k = (0.5, 0, −0.5). The least direct gap lies at the zone-boundary point k = (0.5, 0, 0). Here k is in the reciprocal axes of the conventional cell."]}, "run_times": {"relaxation_and_ground_state": ["The learned potential PET-MAD, first guess at the structure, which DFT may not use (60 atoms): 68 s on 4 vCPUs (AMD EPYC).", "r²SCAN+rVV10 single point, 2 runs (60 atoms, 16 k-points, spin-polarised): 18 s each on 16 vCPUs (AMD EPYC).", "r²SCAN+rVV10 relaxation, 4 runs (60 atoms): from 13 s (16 k-points, 2 steps) to 52 s (16 k-points, 14 steps) on 16 vCPUs (AMD EPYC), summing to 2.1 min.", "r²SCAN+rVV10 single point with band energies, 2 runs (60 atoms, 16 k-points): 20 s (bands at 25 k-points) and 33 s (bands at 53 k-points) on 16 vCPUs (AMD EPYC).", "Together these used 62 vCPU-minutes."]}}